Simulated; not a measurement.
{"formula": "Ga2O3", "space_group": "C2/m", "property": "point defect", "of": {"defect": "Si on O's site", "site": ["O", "4i", 0.4963, 0, 0.7562]}, "method": {"name": "DD-RSH-CAM supercell at one k-point, with the atoms relaxed from where r²SCAN left them after a search in PBEsol, and corrected for its size, with r²SCAN's changes of energy in a larger supercell of 160 atoms", "program": "VASP 6.6.1, with our DFT code for the band gap and the permittivities, and pydefect 0.10.1 for the correction", "known_error": "This sort of defect wasn't checked systematically, but donors' levels deeper than 0.1 eV were 0.4 eV from measured ones on average, and anion vacancies' 0.2 eV; those tests had no larger supercell and no relaxation in the hybrid. This method failed a later check on impurities of many sorts, though it would have passed without the cases in Ge. It missed 6 of 24 measured levels, and we allowed at most a fifth. With each missed one put at a band edge, it was off by 19% of the gap on average, and a guess of mid-gap by 28%. That leaves out 82 more, which it hadn't settled or hadn't been run for. Of the 17 in hosts other than Ge it missed 3, and was off by 14%, against that guess's 25%."}, "notes": ["In our tests on nine oxides of Zn, Cd or main-group metals, DD-RSH-CAM's gap was always wider than the measured one, by 0.7 eV on average. So this gap may be too wide, and levels may lie nearer one edge or both than is given.", "The remaining notes are on the crystal's structure and ground state.", "The gap in r²SCAN is typically 20 to 30% too narrow, by our tests."], "caution": "Some of these results are doubtful; see the notes after them.", "values": {"host_band_gap_eV": 5.73, "further_charges_may_be_stable": true}, "structure": {"cell": {"a": 12.255, "b": 3.039, "c": 5.808, "beta": 103.81}, "sites": [["Ga", "4i", 0.0905, 0, 0.2948], ["Ga", "4i", 0.3413, 0, 0.1855], ["O", "4i", 0.1642, 0, 0.6092], ["O", "4i", 0.1733, 0, 0.0635], ["O", "4i", 0.4963, 0, 0.7562]], "relaxed_in": "r²SCAN", "starting_structure": "a measured one from the Crystallography Open Database"}, "ground_state": {"method": "r²SCAN", "program": "our DFT code", "energy_above_hull_meV_per_atom": 0, "magnetic_order": "none"}, "notes_on_the_results": {"notes": ["Charges from +4 to −2 were calculated, in a supercell of 80 atoms whose images lie 9.5 Å apart. There, at one mean-value k-point, away from Γ, VASP relaxed 131 defect structures with PBEsol, and then, with r²SCAN, the best at each charge that the defect held. A relaxation stops, often at its first step in the second functional, once it is predicted to gain under 4 meV more in the first or 8 meV in the second, and that gain is counted. One that runs out of steps may have up to 50 meV left. The size correction (after Kumagai and Oba) uses a static permittivity of 10.0 to 12.4 by axis. Each of three sites of O had its own search through the charges. The numbers here are for the site O3, on which the defect costs least in r²SCAN, to within 0.05 eV, at a charge of 0.", "VASP then relaxed the perfect cell and five of the defect's structures in DD-RSH-CAM, on the same lattice. The perfect cell's atoms moved by up to 0.05 Å, which gained 0.13 eV, and the defect's structures were given the same moves beforehand. The valence-band top is the perfect cell's highest level, moved by r²SCAN's step from its k-point to the true top. The gap of 5.73 eV is DD-RSH-CAM's by our DFT code on r²SCAN's structure, plus the 0.06 eV by which relaxing widened it at the cell's k-point. DD-RSH-CAM's share of exact exchange falls from 100% at short range to 26% at long range, which is the inverse of the crystal's electronic permittivity, and is half way between at 0.3 Å.", "With r²SCAN, VASP also relaxed the states that are stable or nearly so in a larger supercell, of 160 atoms whose images lie 12.2 Å apart, and corrected them likewise. That changed their energies by −0.24 eV at +4, 0.00 eV at +3, +0.06 eV at +2, +0.05 eV at +1 and −0.02 eV at 0. DD-RSH-CAM wasn't run in that cell, and its energies at those charges are given the same changes. A still larger cell might move a level by up to as much again, either way.", "As the Fermi level rises through the gap, the defect's charge goes from +4 to +2, then 0. (+4/+2) lies 4.16 eV above the valence-band top and 1.57 eV below the conduction-band bottom. It takes more than one electron at once (negative U), and there the charge +3 lies 0.50 eV higher. (+2/0) lies 4.44 eV above the valence-band top and 1.29 eV below the conduction-band bottom. It takes more than one electron at once (negative U), and there the charge +1 lies 0.82 eV higher. No negative state was found to be stable in the gap.", "Counting from the valence-band top, the study from r²SCAN's energies, in HSE06's gap of 4.2 eV, has (+4/+2) at 2.82 eV; (+2/0) at 3.29 eV. That puts (+4/+2) 1.35 eV and (+2/0) 0.89 eV below HSE06's conduction-band bottom.", "At a charge of 0, it has 1 O at 1.78 Å, where O had 3 Ga at 1.83 to 1.94 Å (of which 3 Ga are now 2.22 Å away), and lies 0.7 Å off the site. At a charge of +2, it has 3 O at 1.68 to 1.72 Å, where O had 3 Ga at 1.83 to 1.94 Å (of which 3 Ga are now 2.26 to 2.98 Å away), and lies 1.8 Å off the site, and one Ga atom has moved 0.9 Å away from the defect's site. At a charge of +4, it has 3 O at 1.65 to 1.70 Å, where O had 3 Ga at 1.83 to 1.94 Å (of which 3 Ga are now 2.65 to 2.76 Å away), and lies 1.4 Å off the site, and one Ga atom has moved 1.7 Å away from the defect's site.", "The defect's own relaxation in DD-RSH-CAM gained 0.54 eV at +4, 0.15 eV at +3, 0.19 eV at +2, 0.09 eV at +1 and 0.07 eV at 0.", "The following capture's numbers are only for information, and aren't settled, since one of its two states isn't counted as stable. At a charge of +2 the defect can capture a hole from the valence-band top, which frees 3.66 eV. The atoms then move, by 5.0 amu^½ Å in mass-weighted distance, and give 1.37 eV to phonons, so the emission peaks at 2.29 eV. Of that relaxation, 0.46 eV is the correction for the cell's size, mostly for the ions' polarisation beyond it. The motion and its forces are only those within the cell. By the forces that set off that motion, the phonons' mean energy is 59 meV, and so the Huang–Rhys factor is 23. That makes the band 0.67 eV wide at half its height in the cold, and 0.74 eV at 300 K. The two states' parabolas cross 0.96 eV up, which is the classical barrier to capture without light. Any error in DD-RSH-CAM's gap passes into these energies. This capture is at the level (+3/+2), 3.66 eV above the valence-band top and 2.07 eV below the conduction-band bottom. That isn't among the levels above, since the state at a charge of +3 misses being stable by 0.50 eV where it comes nearest. In that state, with one unpaired electron and 42% of the atoms' spin on one Si and two Ga, it has 3 O at 1.69 to 1.76 Å, where O had 3 Ga at 1.83 to 1.94 Å (of which 3 Ga are now 2.68 to 2.84 Å away), and lies 1.5 Å off the site, and one Ga atom has moved 1.4 Å away from the defect's site.", "The levels on the other sites are only for information, and are from r²SCAN's energies in the first supercell, counted from HSE06's valence-band top. On O1 it costs 0.88 eV less in mid-gap, and has (+4/+1) at 3.41 eV; (+1/0) at 3.54 eV; (0/−2) at 3.92 eV. On O2 it costs 0.07 eV less in mid-gap, and has (+4/+3) at 2.32 eV; (+3/+2) at 2.93 eV; (+2/+1) not settled; (+1/0) not settled. So a lower state on another site may have been missed.", "No charge more positive than +4 was calculated, though it may reach one, so a level may be missing. Only the nearest neighbours are listed, so longer bonds may be left out. An element's sites are numbered in the order in which the structure lists them.", "The functionals r²SCAN, HSE06 and DD-RSH-CAM agree that this defect can turn positive (a donor level), and that it is stable at a charge of +4, +2 and 0. A level counts here however deep it is, and needn't dope the crystal. Further charges may be stable in each. Of the levels that can be compared, (+4/+2) differs most: r²SCAN, HSE06 and DD-RSH-CAM put it 67%, 70% and 73% of the way up their gaps, and differ by 6% of the gap. These results aren't independent: each hybrid starts from r²SCAN's structures and spins and tries no other charge, and r²SCAN takes HSE06's band edges."]}, "run_times": {"this_property": ["Our DFT code, r²SCAN DFPT permittivity and Born charges with their ground state (10 atoms, 96 k-points, further k-points of its own for the field's response): 20 s on 4 vCPUs (AMD EPYC 9R45).", "Our DFT code, RPA@r²SCAN dielectric matrix at one q-point with its ground state (10 atoms, 6 k-points, 943 empty bands, 150 eV screening cutoff): 6 s on 16 vCPUs (AMD EPYC).", "Our DFT code, DD-RSH-CAM single point (10 atoms, 72 k-points): 25 s on 16 vCPUs (AMD EPYC).", "Our DFT code, DD-RSH-CAM's screened stand-in single point with band energies (10 atoms, 72 k-points, bands at 5 k-points): 52 s on 16 vCPUs (AMD EPYC).", "Our DFT code, r²SCAN single point (10 atoms, 96 k-points): 14 s on 4 vCPUs (Intel Xeon).", "Our DFT code, HSE06 single point with band energies (10 atoms, 72 k-points, bands at 5 k-points): 32 s on 16 vCPUs (Intel Xeon).", "Our DFT code, r²SCAN single point with band energies (10 atoms, 200 k-points, bands at 4 k-points): 5 s on 4 vCPUs (Intel Xeon).", "Our DFT code, r²SCAN DFPT Γ-point phonons, permittivity and Born charges with their ground state (10 atoms, 96 k-points, further k-points of its own for the field's response): 20 s on 16 vCPUs (Intel Xeon).", "pydefect, finite-size charge corrections, 126 runs: 2 to 3 s each on 4 vCPUs, summing to 4.4 min.", "Its runs, timed or not, include those on the perfect crystal, and the semilocal search for the defect's structures."]}}